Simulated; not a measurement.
{"formula": "Ca2Ag7Zn", "space_group": "P-4m2", "property": "electric field gradients and quadrupole couplings", "method": {"name": "r²SCAN", "program": "dft", "known_error": "In our tests on 74 crystals, 83 quadrupole couplings of various elements lay typically 10% from the measured ones, and within 25% four times in five, though small ones can be far off."}, "caution": "Some of these results are doubtful; see the notes after them.", "values": {"sites": null}, "structure": {"cell": {"a": 4.061, "c": 12.898}, "sites": [["Ca", "2g", 0, 0.5, 0.2541], ["Ag", "1a", 0, 0, 0], ["Ag", "1b", 0.5, 0.5, 0], ["Ag", "1c", 0.5, 0.5, 0.5], ["Ag", "2g", 0, 0.5, 0.6417], ["Ag", "2g", 0, 0.5, 0.851], ["Zn", "1d", 0, 0, 0.5]], "relaxed_in": "r²SCAN", "starting_structure": "a calculated one from the Alexandria database"}, "ground_state": {"method": "r²SCAN", "program": "dft", "energy_above_hull_meV_per_atom": 93, "magnetic_order": "none"}, "notes_on_the_results": {"notes": ["The gradients are for atoms at rest. Vzz is the tensor's principal value of largest size, in 10²¹ V/m², and η its asymmetry. C_Q is the size of eQVzz/h, for ⁶⁷Zn, which has spin 5/2 and Q = +122 mb (Stone, IAEA, INDC(NDS)-0833, 2021). A site's number counts its element's sites in the structure's order. None is given as a value, since a gradient at Zn didn't settle.", "The gradient at Zn didn't settle, since its Vzz of about −0.45 changes by 0.13 on a coarser mesh of k-points.", "Vzz at other sites: Ca +2.01, Ag1 +2.40, Ag2 +2.46, Ag3 −0.25, Ag4 −8.71, Ag5 −10.4. Vzz at Ag3 is unsure, since it changes much with the k-points.", "At another element's site that isn't called unsure, a coarser mesh of k-points may change the gradient by up to a quarter, or by 0.04 × 10²¹ V/m² where it is small."]}, "run_times": {"this_property": ["r²SCAN single point with electric field gradients (10 atoms, 1,960 k-points): 48 s on 16 vCPUs (Intel Xeon).", "r²SCAN single point with electric field gradients (10 atoms, 864 k-points): 76 s on 4 vCPUs (Intel Xeon).", "Together these used 18 vCPU-minutes."]}}